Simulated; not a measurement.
{"formula": "La2Co3Ni", "space_group": "R-3m", "property": "electric field gradients and quadrupole couplings", "method": {"name": "r²SCAN", "program": "our DFT code", "known_error": "In our tests on 74 crystals, none a known magnet or with a U, 83 quadrupole couplings lay typically 10% from the measured ones, but small ones can be far off, and in four salts with nearly degenerate d orbitals Fe's Mössbauer splittings were mostly 1.6 to 3 times too large."}, "notes": ["The gradients are for atoms at rest. Vzz is the tensor's principal value of largest size. A coupling is the size of eQVzz/h, for the isotope's tabulated quadrupole moment Q (Stone, IAEA, INDC(NDS)-0833, 2021).", "The gradient at Ni is less sure than the known error says. In our repeats of gradients over 0.3 × 10²¹ V/m² that passed our other checks, our DFT code's and VASP's sizes differed by over a quarter at 17 of 48 sites of Ni and 12 of 44 of Ir, against 4% of all others.", "The gradients are those of the magnetic state, whose order, uneven filling of the orbitals or slight distortion can give a site a gradient or an asymmetry that the structure's symmetry forbids. Where it makes a site's atoms differ, the largest is given. An NQR line leaves out the hyperfine field of that order, which would split it.", "The remaining notes are on the crystal's structure and ground state.", "r²SCAN puts the magnetic metals Cr, Fe and Co too low in energy beside many of their compounds, so one that has been made can seem unstable, most of all where that element is among its competing phases.", "r²SCAN can give a metal moments that are too large, or that the real one lacks, and can choose the wrong order."], "caution": "Some of these results are doubtful; see the notes after them.", "structure": {"cell": {"a": 5.001, "c": 13.966}, "sites": [["La", "6c", 0, 0, 0.382], ["Co", "9d", 0.5, 0, 0.5], ["Ni", "3a", 0, 0, 0]], "relaxed_in": "r²SCAN", "starting_structure": "a guess, made by putting other elements into another crystal's structure, and relaxing or resizing it with learned potentials"}, "values": {"sites": {"La": {"Vzz_1e21_V_per_m2": -5.63, "asymmetry": 0.0, "isotope": "139La", "quadrupole_coupling_size_MHz": 28.0, "highest_NQR_line_MHz": 6.01}, "Co": {"Vzz_1e21_V_per_m2": -1.95, "asymmetry": 0.82, "Vzz_axis": "at 31° to its shortest bond (to Co)", "isotope": "59Co", "quadrupole_coupling_size_MHz": 19.9, "highest_NQR_line_MHz": 3.95}, "Ni": {"Vzz_1e21_V_per_m2": -4.17, "asymmetry": 0.0, "isotope": "61Ni", "quadrupole_coupling_size_MHz": 16.3, "highest_NQR_line_MHz": 8.16}}}, "ground_state": {"method": "r²SCAN", "program": "our DFT code", "energy_above_hull_meV_per_atom": 63, "magnetic_order": "antiferromagnetic"}, "notes_on_the_results": {"notes": ["By Löwdin's projections, Co's d orbitals hold 7.78 electrons, and dxy + dx²−y² − (dxz + dyz)/2 − dz² is +0.16, with z along the axis of Vzz. These counts move charge from anions to cations, so they compare only between sites with like neighbours, and to about 0.03 electron. A positive imbalance makes Vzz more positive, but uneven p orbitals, which aren't counted, often outweigh it.", "At La and Ni, a coarser mesh of k-points may change the gradient by up to a quarter, or by 0.04 × 10²¹ V/m² where it is small.", "Where the asymmetry is near 1, Vzz's sign and axis say little."]}, "run_times": {"this_property": ["Our DFT code, r²SCAN single point with electric field gradients, 2 runs (12 atoms, spin-polarised): 26 s (500 k-points) and 44 s (1,323 k-points) on 16 vCPUs (AMD EPYC).", "Our DFT code, r²SCAN single point (12 atoms, 500 k-points, spin-polarised): 29 s on 16 vCPUs (AMD EPYC).", "Together these used 26 vCPU-minutes."]}}